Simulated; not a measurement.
{"formula": "C26H16N8O4", "space_group": "P-1", "property": "refractive index and optical absorption", "method": {"name": "r²SCAN+rVV10 by independent particles, moved to HSE06's gap, without excitons, local fields, phonons or spin–orbit coupling", "program": "dft", "known_error": "In our tests on three crystals of molecules or rare-gas atoms the refractive index was 6 to 9% too high, partly because their relaxed cells are denser than the measured ones."}, "notes": ["Local fields, which are strong in a molecule or a molecular ion, would lower the index most along its bonds, and can halve the birefringence, though they hardly changed a carbonate's.", "The onsets rest on HSE06's gap, which is too narrow in such crystals, and leave out excitons, which lower a real edge and so take back much of that error, or reverse it. In our two tests, that gap lay 0.3 and 0.4 eV above the measured edge of absorption.", "Coordinates of k are in the reciprocal axes of the conventional cell."], "caution": "The crystal's structure or ground state is in some doubt; see the notes after the results.", "structure": {"cell": {"a": 4.58, "b": 8.926, "c": 12.251, "alpha": 91.7, "beta": 98.7, "gamma": 89.97}, "sites": [["C", "2i", 0.0098, 0.2001, 0.2081], ["C", "2i", 0.0407, 0.2786, 0.9258], ["C", "2i", 0.0254, 0.7013, 0.2623], ["C", "2i", 0.1176, 0.2744, 0.1231], ["C", "2i", 0.1256, 0.2355, 0.3164], ["C", "2i", 0.1266, 0.7751, 0.1773], ["C", "2i", 0.1477, 0.7257, 0.3718], ["C", "2i", 0.2096, 0.3994, 0.7851], ["C", "2i", 0.3454, 0.343, 0.3368], ["C", "2i", 0.3544, 0.8791, 0.1968], ["C", "2i", 0.3746, 0.833, 0.3933], ["C", "2i", 0.442, 0.4126, 0.2474], ["C", "2i", 0.4753, 0.9079, 0.3078], ["H", "2i", 0.0443, 0.1825, 0.3844], ["H", "2i", 0.1046, 0.419, 0.5843], ["H", "2i", 0.1636, 0.8821, 0.8149], ["H", "2i", 0.3324, 0.9101, 0.0446], ["H", "2i", 0.4043, 0.4284, 0.9542], ["H", "2i", 0.3479, 0.0105, 0.6731], ["H", "2i", 0.4459, 0.3769, 0.4194], ["H", "2i", 0.4754, 0.8564, 0.478], ["O", "2i", 0.0522, 0.6494, 0.4529], ["O", "2i", 0.4543, 0.9481, 0.1133], ["N", "2i", 0.0175, 0.7695, 0.9814], ["N", "2i", 0.243, 0.3821, 0.8989], ["N", "2i", 0.3376, 0.4824, 0.7219], ["N", "2i", 0.331, 0.3803, 0.141]], "relaxed_in": "r²SCAN+rVV10", "starting_structure": "a measured one from the Crystallography Open Database"}, "values": {"refractive_index_at_long_wavelengths": 2.19, "electronic_permittivity": 4.81, "refractive_index_at_589_nm": 2.81, "refractive_index_at_589_nm_by_polarisation": {"at 41° from b": 1.68, "at 7° from c": 3.11, "at 42° from a": 3.35}, "birefringence_at_long_wavelengths": 0.931, "birefringence_at_589_nm": 1.662, "abbe_number": null, "onset_of_direct_absorption_at_1_per_μm_eV": 2.29, "onset_above_band_gap_eV": 0.14, "onset_of_direct_absorption_at_10_per_μm_eV": 2.32, "direct_absorption_at_589_nm_per_μm": 0, "efficiency_of_an_ideal_solar_cell_0.5_μm_thick_by_direct_absorption_percent": 15.4}, "ground_state": {"method": "r²SCAN+rVV10", "program": "dft", "energy_above_hull_meV_per_atom": 222, "magnetic_order": "none"}, "notes_on_the_results": {"notes": ["Every transition is moved up by 0.57 eV, which makes the least direct gap 2.29 eV, as in HSE06. The band gap in HSE06 is 2.15 eV, and without phonons nothing is absorbed between the two.", "The transition across r²SCAN+rVV10's least direct gap, at a point near k = (0.48, 0.23, −0.5), is weak: its Kane energy 2|p|²/m is 0.58 eV, as a mean over polarisations. The first transition at that point whose mean Kane energy is 1 eV or more lies 1.37 eV higher. But absorption is strong just above that gap, so the transition across the least direct gap doesn't describe the edge.", "The polarisations' onsets lie close together: their spread, from where one reaches 1 per μm to where all do, is 0.07 eV.", "Up to 9 eV, the mean ε₂, smoothed by 0.1 eV, has peaks of 10 at 2.5 eV, 3.3 at 3.7 eV and 3.6 at 5.4 eV.", "The mean index rises by 0.2484 from 656 to 486 nm, for an Abbe number of 7.3, which doesn't count, since the crystal absorbs at or near those wavelengths.", "Sunlight (AM1.5G) offers 11.5 mA/cm² above the band gap of 2.15 eV, of which a film 500 nm thick on a mirror, with no reflection at its front, absorbs 9.1 by direct transitions. With only the radiative loss of a perfect absorber with that gap, a film's efficiency would be 15.4%.", "The remaining notes are on the crystal's structure and ground state.", "Its volume ends 5% smaller than in the measured structure from which it began. The calculation leaves out thermal and zero-point expansion.", "In our tests on crystals of molecules, so narrow a gap in r²SCAN+rVV10 was typically 25 to 40% narrower than HSE06's, which may itself be too narrow."]}, "run_times": {"this_property": ["HSE06 single point with band energies (54 atoms, 20 k-points, bands at 8 k-points): 25 s on 32 vCPUs (AMD EPYC).", "r²SCAN+rVV10 single point with independent-particle optics (54 atoms, 36 k-points, 217 bands, k·p interpolation between the k-points): 50 s on 16 vCPUs (AMD EPYC).", "r²SCAN+rVV10 single point with independent-particle optics (54 atoms, 36 k-points, 1 k-point for the optics, 69 empty bands): 31 s on 16 vCPUs (AMD EPYC).", "Together these used 35 vCPU-minutes."]}}